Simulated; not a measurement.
{"film": "amorphous SiOCN with 11% H", "guest": "Sr", "charge": "0", "method": "Plane-wave PAW DFT in our DFT code, at Γ, in fixed periodic cells with one added atom of the guest. Many starts were proposed by a learned potential, and r²SCAN found every structure here, with a cutoff of 330 eV, coarse grids and a held total spin. Energies are single points at those structures, with a free spin and the program's search for lower electronic states, in r²SCAN, r²SCAN+rVV10 and PBEsol at 570 eV, and in HSE06 and DD-PBE0 at 510 eV. (The cutoffs are smooth, and the program's warnings quote their upper ends, 10% higher.) Another method may prefer another site, spin or path than r²SCAN's. DD-PBE0 is PBE0 with 1/ε∞ of exact exchange, here 0.36. A full shell with a wide gap was tested for a magnetic state only in r²SCAN. There is no spin–orbit coupling, and no thermal or zero-point term. A cell's highest filled and lowest empty Kohn–Sham levels are given where they lie at the guest, shifted for its images, which can put them outside the gap.", "cells": "The film is modelled by 5 periodic cells, with no surface, which were chosen from 12 for a low energy and a wide gap. Each was built from chosen groups, with no dangling bond, by Wooten, Winer and Weaire's bond switching on our own rough springs, at a chosen 2.25 g/cm³, so its chemistry is assumed, and a deposited film has more defects. The learned potential PET-MAD-S 1.6 then relaxed each, with or without a brief anneal, and kept whichever of 40 or more local disturbances lowered it, and r²SCAN+rVV10 relaxed it to zero stress. This record uses 3 of them.", "check_against_measurements": "This film and charge haven't been checked. In the method's main check, which it missed, singly charged ions' barriers in SiO₂ and As₂Se₃ were about a quarter too low. Six looser comparisons were from 56% too low to 31% too high, and four disputed or doubtful measurements were missed by factors of 2 to 9.", "known_errors": "Cells' barriers scatter by a median 21% of their mean. A missed chain leaves a barrier too high, and a missed site too low. Searched twice as hard from another seed, 11 barriers under 2.8 eV moved by a mean of 7% (37% at worst). Higher ones are usually too high: 11 moved by a mean of 12% (39% at worst), mostly downwards. The RPA, at r²SCAN's structures, differed from 113 full shells' barriers by a mean of 4%, and VASP's r²SCAN from 14 barriers by 1%. In cells four times as large, 9 barriers at charge +1 moved by a mean of 1.4%, and 3 other saddles weren't found again. Real films have rarer and deeper traps, and other defects, than a few small cells do.", "film_alone": {"atoms_in_a_cell": {"Si": 40, "O": 40, "N": 18, "C": 10, "H": 14}, "density_g_per_cm3": 2.35, "r²SCAN_permittivity_at_Γ_as_a_median_of_three_cells": {"static": 4.79, "optical": 2.75}, "gap_at_Γ_eV": {"r²SCAN": 4.75, "r²SCAN+rVV10": 4.66, "PBEsol": 4.15, "HSE06": 5.63, "DD-PBE0": 7.36}}, "definitions": "A cell's barrier is the highest top on the lowest chain of hops found that takes the guest from its lowest site to a site at least 10 Å away, and counts from the lowest site. The search, in r²SCAN, pulled the guest from the low sites in many directions, ran elastic bands between some of them, converged the saddles that mattered, and relaxed to both sides of each. The other methods were run only at the first site and r²SCAN's one or two highest tops, so they can miss their own highest. It's that atom's own barrier, with no field and no other defect. The charge is the whole cell's, and the barrier has no correction for its images. The film's strain energy is that of its atoms as they stand, with the guest taken away, over the untouched film. Its lasting change compares the last site with the first, each emptied and relaxed. Two of the film's atoms count as bonded up to 0.33 Å over their covalent radii's sum, unless both are Si, Ge, B or P and they share two or more N, O or C neighbours. A bond is listed as broken or made only if their distance also changes by over 0.5 Å, and a metal's contacts with metals, Si or Ge aren't listed.", "this_charge's_mean_energy_over_the_stablest_at_mid-gap_eV": {"r²SCAN": 0.0, "HSE06": 0.0}, "mean_barrier_eV": {"r²SCAN": 2.56, "r²SCAN+rVV10": 2.56, "PBEsol": 2.42, "HSE06": 2.55, "DD-PBE0": 2.58}, "methods_spread_percent_of_r²SCAN's": 6, "methods_agree_on_the_cells'_order": true, "rates": {"about": "log₁₀ of the rate a second of such a move, from each method's mean barrier, with an assumed prefactor of 10¹³ a second, no field, and the film and the charge unchanged. An error of 0.2 eV is 1.5 powers of ten at 400 °C.", "100 °C": {"r²SCAN": -21.6, "r²SCAN+rVV10": -21.6, "PBEsol": -19.7, "HSE06": -21.4, "DD-PBE0": -21.8, "r²SCAN's_slowest_and_fastest_cells": [-34.5, -14.3]}, "400 °C": {"r²SCAN": -6.2, "r²SCAN+rVV10": -6.2, "PBEsol": -5.1, "HSE06": -6.1, "DD-PBE0": -6.3, "r²SCAN's_slowest_and_fastest_cells": [-13.3, -2.1]}}, "by_cell": {"cell 1": {"search": "12 paths that a learned potential proposed, 870 pulls (53 of them drawing together atoms of the film that had lost a bond) and 51 bands met 119 sites and 58 converged saddles, in 28,131 force calls, of which the last 14,361 gained little or nothing.", "barrier_eV": {"r²SCAN": 3.51, "r²SCAN+rVV10": 3.51, "PBEsol": 3.18, "HSE06": 3.45, "DD-PBE0": 3.4}, "r²SCAN": {"lowest_site": {"film's_bonds_changed": {"broken": {"Si–N": 1, "N–H": 1}, "made": {"Si–H": 1}}, "neighbours_Å": "N 2.53, N 2.57, O 2.66, O 2.75, O 2.94, O 2.97, O 3.08", "guest's_Bader_charge_e": 1.68, "cell's_moment_μB": 0, "highest_filled_level": {"over_the_film's_valence_edge_eV": 0.4, "share_on_the_guest": 0.01}, "film's_strain_energy_eV": 5.98, "atoms_within_3.6_Å_of_the_guest_xyz": "N -0.43 0.06 -2.49; N 0.13 -2.55 -0.24; O -2.63 -0.38 0.07; O 1.51 -1.48 1.75; O -0.23 -0.01 2.93; O 0.50 2.71 1.10; O 2.15 -0.57 -2.14; Si 1.59 -2.66 0.53; Si 1.03 -0.20 -3.29; O 2.87 1.71 1.04; Si 0.96 -1.17 3.26"}, "highest_top": {"distance_from_the_lowest_site_Å": 11.6, "film's_bonds_changed_since_then": {"broken": {"Si–C": 1, "Si–H": 1}, "made": {"Si–H": 1, "Si–N": 1}}, "neighbours_Å": "O 2.29, O 2.40, O 2.40, O 2.43, O 2.44, H 2.74, O 2.80", "guest's_Bader_charge_e": 1.65, "cell's_moment_μB": 0, "film's_strain_energy_eV": 7.1, "atoms_within_3.6_Å_of_the_guest_xyz": "O 1.86 -0.20 1.32; O -2.29 -0.37 -0.61; O -0.50 0.62 -2.26; O 1.46 1.59 -1.11; O -0.56 -0.79 2.24; H -0.80 -2.62 0.07; O 0.11 2.45 1.34; Si 1.08 -0.76 2.65; Si 0.24 2.09 -2.09; Si -2.04 0.02 -2.19; C -0.11 -3.44 0.28; N -0.80 3.16 -1.22"}, "hops": [{"top_eV": 2.71, "neighbours_at_the_top_Å": "N 2.50, O 2.57, O 2.72, N 2.75, O 2.99, O 3.08, O 3.13", "next_site_eV": 0.78, "neighbours_there_Å": "N 2.55, O 2.62, O 2.64, O 2.72, O 2.73, N 2.95", "guest_moves_Å": 0.4, "film's_largest_move_Å": 1.4, "lesser_sites_passed": 1}, {"top_eV": 2.03, "neighbours_at_the_top_Å": "O 2.60, O 2.63, N 2.64, O 2.66, O 2.73, O 2.85, N 2.97", "next_site_eV": 1.26, "neighbours_there_Å": "O 2.56, O 2.66, N 2.68, O 2.74, O 2.85, O 3.00, N 3.02, O 3.19", "guest_moves_Å": 0.3, "film's_largest_move_Å": 1.9}, {"top_eV": 3.37, "neighbours_at_the_top_Å": "O 2.42, O 2.43, O 2.85", "next_site_eV": 1.99, "neighbours_there_Å": "H 2.31, N 2.53, O 2.56, H 2.72, O 2.76", "guest_moves_Å": 7.0, "film's_largest_move_Å": 1.0}, {"top_eV": 3.11, "neighbours_at_the_top_Å": "H 2.17, N 2.52, O 2.66, H 2.69", "next_site_eV": 2.28, "neighbours_there_Å": "H 2.21, O 2.45, N 2.56, N 2.60, O 3.05, O 3.13", "guest_moves_Å": 0.9, "film's_largest_move_Å": 2.0}, {"top_eV": 2.44, "neighbours_at_the_top_Å": "O 2.42, H 2.48, O 2.50, O 2.91, O 3.04, N 3.06, O 3.10", "next_site_eV": 2.15, "neighbours_there_Å": "O 2.42, O 2.56, O 2.57, O 2.81, O 3.02, O 3.05", "guest_moves_Å": 2.5, "film's_largest_move_Å": 0.6}, {"top_eV": 3.51, "neighbours_at_the_top_Å": "O 2.29, O 2.40, O 2.40, O 2.43, O 2.44, H 2.74, O 2.80", "next_site_eV": 3.02, "neighbours_there_Å": "O 2.39, O 2.40, O 2.42, O 2.44, O 2.58, N 2.88, O 3.06", "guest_moves_Å": 4.7, "film's_largest_move_Å": 0.4}], "film's_bonds_changed_at_the_end": {"broken": {"Si–C": 1, "Si–H": 1}, "made": {"Si–H": 1, "Si–N": 1}}, "lasting_change_in_the_film_eV": -0.6}}, "cell 2": {"search": "12 paths that a learned potential proposed, 292 pulls (6 of them drawing together atoms of the film that had lost a bond) and 26 bands met 101 sites and 54 converged saddles, in 11,328 force calls, of which the last 3,578 gained little or nothing.", "barrier_eV": {"r²SCAN": 2.14, "r²SCAN+rVV10": 2.17, "PBEsol": 2.13, "HSE06": 2.15, "DD-PBE0": 2.17}, "r²SCAN": {"lowest_site": {"film's_bonds_changed": {"broken": {"Si–C": 2}, "made": {"Si–Si": 1}}, "neighbours_Å": "O 2.50, O 2.55, O 2.56, O 2.63, O 2.66, O 2.78, O 2.81, O 2.95", "cell's_moment_μB": 0, "film's_strain_energy_eV": 4.6, "atoms_within_3.6_Å_of_the_guest_xyz": "O 2.46 -0.23 -0.37; O 1.41 -1.39 1.60; O -0.94 2.04 1.22; O 0.36 -2.54 -0.58; O -2.01 -0.99 -1.43; O 0.43 -0.93 -2.59; O -2.12 1.48 -1.10; O 2.14 1.00 1.77; Si 2.75 -0.44 1.27; Si -2.38 2.27 0.33; Si 0.23 -2.51 -2.22; Si -2.68 0.34 -2.15"}, "highest_top": {"distance_from_the_lowest_site_Å": 6.9, "film's_bonds_changed_since_then": "none", "neighbours_Å": "O 2.33, H 2.35, H 2.35, H 2.57, H 2.77, O 2.82, O 2.97", "cell's_moment_μB": 0, "lowest_empty_level": {"over_the_film's_valence_edge_eV": 3.94, "share_on_the_guest": 0.27}, "film's_strain_energy_eV": 4.39, "atoms_within_3.6_Å_of_the_guest_xyz": "O 0.34 0.64 -2.22; H 0.95 -1.60 1.44; H 2.19 -0.44 0.74; H -2.48 0.59 0.35; C 2.00 -1.39 1.24; H 0.80 2.51 -0.86; O -0.87 -0.59 2.62; O -1.33 -2.48 0.95; O 2.63 -0.28 -1.51; C -3.00 -0.32 0.67; Si -2.12 -1.38 1.90; H -2.54 0.53 -1.92; H -3.20 -0.92 -0.22; H 2.29 2.48 0.17; Si 1.98 0.64 -2.76; C 1.79 2.92 -0.69; O 1.49 -3.00 -1.22"}, "hops": [{"top_eV": 2.12, "neighbours_at_the_top_Å": "O 2.33, O 2.46, H 2.58, H 2.63", "next_site_eV": 1.1, "neighbours_there_Å": "O 2.55, O 2.60, O 2.62, N 2.77, O 2.81, O 3.19", "guest_moves_Å": 5.2, "film's_largest_move_Å": 0.2}, {"top_eV": 2.14, "neighbours_at_the_top_Å": "O 2.33, H 2.35, H 2.35, H 2.57, H 2.77, O 2.82, O 2.97", "next_site_eV": 1.43, "neighbours_there_Å": "H 2.46, H 2.53, N 2.63, O 2.64, H 2.67, O 2.70, H 2.77, O 2.78", "guest_moves_Å": 3.9, "film's_largest_move_Å": 0.4}, {"top_eV": 2.12, "neighbours_at_the_top_Å": "H 2.39, H 2.41, O 2.59, N 2.64, O 2.95", "next_site_eV": 1.37, "neighbours_there_Å": "O 2.42, O 2.43, O 2.56, H 2.71, O 2.74, N 2.98", "guest_moves_Å": 3.3, "film's_largest_move_Å": 1.5}], "film's_bonds_changed_at_the_end": "none", "lasting_change_in_the_film_eV": 0.0}}, "cell 3": {"search": "14 paths that a learned potential proposed, 301 pulls (24 of them drawing together atoms of the film that had lost a bond) and 14 bands met 120 sites and 65 converged saddles, in 11,551 force calls, of which the last 3,691 gained little or nothing.", "barrier_eV": {"r²SCAN": 2.02, "r²SCAN+rVV10": 2.0, "PBEsol": 1.95, "HSE06": 2.06, "DD-PBE0": 2.17}, "r²SCAN": {"lowest_site": {"film's_bonds_changed": {"broken": {"Si–C": 1, "N–H": 1}, "made": {"C–H": 1}}, "neighbours_Å": "N 2.47, O 2.64, O 2.65, N 2.82, H 2.85, Si 3.50", "guest's_Bader_charge_e": 1.65, "cell's_moment_μB": 0, "highest_filled_level": {"over_the_film's_valence_edge_eV": 1.84, "share_on_the_guest": 0.05}, "film's_strain_energy_eV": 3.85, "atoms_within_3.6_Å_of_the_guest_xyz": "N -0.34 -1.86 1.59; O 1.05 1.02 2.19; O -2.65 -0.11 0.09; N -1.51 0.52 2.32; H -0.38 0.05 -2.82; H -0.55 1.77 -2.22; Si -0.41 1.82 2.63; Si -1.02 -1.10 2.92; C -0.39 1.12 -3.09; Si -2.99 0.73 1.50; Si -0.59 3.45 0.02"}, "highest_top": {"distance_from_the_lowest_site_Å": 4.1, "film's_bonds_changed_since_then": "none", "neighbours_Å": "O 2.42, H 2.49, O 2.54, O 2.70, N 3.01", "guest's_Bader_charge_e": 1.59, "cell's_moment_μB": 0, "highest_filled_level": {"over_the_film's_valence_edge_eV": 1.4, "share_on_the_guest": 0.09}, "film's_strain_energy_eV": 4.72, "atoms_within_3.6_Å_of_the_guest_xyz": "O -0.87 1.60 1.59; H -1.56 -1.92 -0.30; O 1.37 1.61 -1.41; O 1.51 -1.99 -1.02; Si -1.75 0.10 2.19; C -1.25 -2.42 -1.22; N 0.54 -0.55 -2.91; Si 0.32 -2.09 -2.16; O 1.27 2.84 0.83; Si 1.85 0.54 -2.60; O -3.27 0.21 -0.57; Si 0.29 2.60 2.13; N 3.25 -0.70 0.66; Si 3.05 -1.43 -0.85; Si 2.20 2.73 -0.48"}, "hops": [{"top_eV": 2.02, "neighbours_at_the_top_Å": "O 2.42, H 2.49, O 2.54, O 2.70, N 3.01", "next_site_eV": 1.36, "neighbours_there_Å": "O 2.26, O 2.55, O 2.75, O 2.86, N 3.24", "guest_moves_Å": 6.4, "film's_largest_move_Å": 1.3, "lesser_sites_passed": 3}, {"top_eV": 1.94, "neighbours_at_the_top_Å": "O 2.24, O 2.66, H 2.74", "next_site_eV": 1.28, "neighbours_there_Å": "O 2.37, N 2.51, O 2.75, O 2.77, O 3.10", "guest_moves_Å": 4.3, "film's_largest_move_Å": 0.7, "lesser_sites_passed": 1}, {"top_eV": 1.73, "neighbours_at_the_top_Å": "N 2.46, O 2.61, O 2.74, H 2.76, O 2.88, O 3.02", "next_site_eV": 0.0, "neighbours_there_Å": "N 2.47, O 2.64, O 2.65, N 2.82, H 2.85, Si 3.50", "guest_moves_Å": 2.9, "film's_largest_move_Å": 1.7}], "film's_bonds_changed_at_the_end": "none", "lasting_change_in_the_film_eV": 0.0}}}, "doubts": ["Some of these results are doubtful; see the notes after them."], "notes_on_the_results": {"doubts": ["At the lowest site in cell 2, in r²SCAN+rVV10 and PBEsol, an electron lies in the film, away from the guest.", "At the highest top in cell 2, in PBEsol, an electron lies in the film, away from the guest."]}, "run_times": ["further relaxations at one charge, in r²SCAN at the searches' cutoff, in our DFT code, 3 runs (123 atoms): 46 to 64 s each on one H100.", "a stretch of the search for hops, in r²SCAN at the searches' cutoff, in our DFT code, 7 runs (123 atoms): 350 to 1,834 s each on one H100.", "searches for saddles and their ends with a learned potential, and not DFT, 6 runs (123 atoms): 121 to 440 s each on one shared H100.", "saddles from proposed paths, in r²SCAN at the searches' cutoff, in our DFT code, 3 runs (123 atoms): 296 to 315 s each on one H100.", "single points in r²SCAN, with the search for lower states, in our DFT code, 10 runs (122 to 123 atoms): 174 to 1,033 s each on 8 vCPUs (AMD EPYC 9755).", "single points in r²SCAN, then r²SCAN+rVV10, then PBEsol, with the search for lower states, in our DFT code, 9 runs (123 atoms): 96 to 145 s each on 8 vCPUs (AMD EPYC 9755).", "single points in HSE06, then DD-PBE0, with the search for lower states, in our DFT code, 5 runs (123 atoms): 165 to 262 s each on 16 vCPUs (AMD EPYC 9755, Intel Xeon 6975P-C).", "single points in HSE06, then DD-PBE0, with the search for lower states, in our DFT code, 4 runs (123 atoms): 15 to 24 s each on one H100.", "relaxations of the film with the guest taken out, in r²SCAN at the searches' cutoff, in our DFT code, 3 runs (122 atoms): 237 to 242 s each on 4 vCPUs (AMD EPYC 9755)."]}